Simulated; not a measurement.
{"formula": "Sr3Ru2O9", "space_group": "P-1", "property": "Bader charges", "method": {"name": "r²SCAN, with Bader's analysis of the density", "program": "our DFT code", "known_error": "In our tests on over 100 crystals, our DFT code's and VASP's mean charges of an element differed by 0.01 e in the median, and by about 0.3 e at most, in perchlorates, where our DFT code's match a calculation with all the electrons."}, "notes": ["Sites are numbered by element in the order of the structure's list, and are given only where an element's atoms differ by 0.05 e or more.", "A Bader charge is not an oxidation state: in a salt it's usually smaller, and in an alloy it also counts how the atoms share the space.", "Our own script averages the atoms' charges, and gives any maximum of the density on a bond between two like atoms of a non-metal or metalloid to those atoms.", "The remaining notes are on the crystal's structure and ground state.", "r²SCAN can choose the wrong magnetic order, or give one to a crystal that really has none."], "caution": "The crystal's structure or ground state is in some doubt; see the notes after the results.", "values": {"mean_charges_e": {"Sr": 1.67, "Ru": 2.17, "O": -1.04}, "charges_of_unlike_sites_e": {"O1": -0.96, "O2": -0.98, "O3": -0.98, "O4": -1.11, "O5": -1.17, "O6": -1.03, "O7": -1.0, "O8": -0.95, "O9": -1.05, "O10": -0.99, "O11": -1.09, "O12": -1.09, "O13": -0.95, "O14": -0.98, "O15": -1.09, "O16": -1.08, "O17": -1.16, "O18": -1.05}, "mean_basin_volumes_Å3": {"Sr": 16.7, "Ru": 9.6, "O": 13.9}}, "structure": {"cell": {"a": 6.968, "b": 8.129, "c": 14.151, "alpha": 80.18, "beta": 85.46, "gamma": 81.07}, "sites": [["Sr", "2i", 0.0987, 0.2679, 0.1967], ["Sr", "2i", 0.1106, 0.2461, 0.6912], ["Sr", "2i", 0.2526, 0.0171, 0.4409], ["Sr", "2i", 0.2593, 0.0337, 0.9435], ["Sr", "2i", 0.3869, 0.5115, 0.3785], ["Sr", "2i", 0.394, 0.5069, 0.8783], ["Ru", "2i", 0.1404, 0.6523, 0.5819], ["Ru", "2i", 0.1435, 0.658, 0.077], ["Ru", "2i", 0.3447, 0.8404, 0.1852], ["Ru", "2i", 0.3467, 0.8442, 0.6829], ["O", "2i", 0.0293, 0.7489, 0.4734], ["O", "2i", 0.039, 0.7675, 0.968], ["O", "2i", 0.0398, 0.4493, 0.3418], ["O", "2i", 0.0623, 0.8574, 0.1417], ["O", "2i", 0.0635, 0.8711, 0.6399], ["O", "2i", 0.0693, 0.4395, 0.8701], ["O", "2i", 0.2629, 0.8475, 0.3087], ["O", "2i", 0.2678, 0.883, 0.8003], ["O", "2i", 0.2752, 0.4487, 0.5518], ["O", "2i", 0.2829, 0.4582, 0.0574], ["O", "2i", 0.2902, 0.6059, 0.2041], ["O", "2i", 0.2978, 0.6114, 0.7087], ["O", "2i", 0.3571, 0.0477, 0.1194], ["O", "2i", 0.3768, 0.0406, 0.6058], ["O", "2i", 0.3807, 0.751, 0.5502], ["O", "2i", 0.3879, 0.223, 0.3004], ["O", "2i", 0.3933, 0.7693, 0.0487], ["O", "2i", 0.3954, 0.2254, 0.7927]], "relaxed_in": "r²SCAN", "starting_structure": "a calculated one from the Alexandria database"}, "ground_state": {"method": "r²SCAN", "program": "our DFT code", "energy_above_hull_meV_per_atom": 19, "magnetic_order": "ferrimagnetic"}, "notes_on_the_results": {"notes": ["The remaining notes are on the crystal's structure and ground state.", "The crystal's relaxation began in space group R-3c with 28 atoms in the primitive cell, and didn't keep that symmetry.", "Its opposed Ru moments are equal, as in an antiferromagnet, and it counts as ferrimagnetic only because no symmetry relates their sites.", "Against the structure on which the magnetic orders were first compared, the lowest one's relaxation strains the crystal by up to 9.2% and shifts atoms by up to 0.59 Å.", "Without a U, the gap in r²SCAN of a compound with moments on an open d shell can be several times too narrow.", "The ground state leaves out spin–orbit coupling, which is strong on Ru, and can change or remove the moments, and with them the order and any gap."]}, "run_times": {"this_property": ["Our DFT code, r²SCAN single point with Bader charges (56 atoms, 60 k-points, spin-polarised): 3.2 min on 16 vCPUs (AMD EPYC)."]}}